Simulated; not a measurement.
{"material": "Na(110) on Ca-ended CaTiO₃(010) (orthorhombic perovskite structure)", "family": "metal films on oxides and halides", "design": {"metal": "Na(110)", "substrate": "CaTiO3(010):Ca"}, "interface": "Na(110) on Ca-ended CaTiO₃(010) (orthorhombic perovskite structure)", "metal_structure": "bcc", "model": "A clean film on a clean face, at 0 K. It is strained to a common cell with at least six of its atoms to a layer, and never to a smaller one or a multiple of that, even where the two lattices match, so it usually meets the face at many different sites. The work of adhesion is the work to part them, or twice the metal's surface energy if that is less. The contact angle follows from it by the Young–Dupré equation.", "method": "r²SCAN+rVV10 with PAW at 450 eV, in the DFT code. The learned potential PET-MAD searched for the face's reconstruction and the film's placing, and DFT relaxed the lowest that it found, with the ceramic's lower half held and the film's outer layers rigid. There is no dipole correction. Each material's crystal and surface energy, and an insulator's band edges, were calculated once beforehand, and aren't among this design's timed runs.", "check_against_measurements": {"summary": "The work of adhesion was compared with published wetting, mostly read at second hand (Harding 1970, Ogino 1973, Li 1992, Gladkikh 2015, and others). Nearly all is of liquid drops, whose works were divided by 0.78, the median ratio of the liquids' measured tensions to the calculated surface energies. On 46 pairs, changes were 0.73 J/m² off, against 0.84 for predicting none, but changes of substrate alone were no better than predicting none, and Fe, Co and Ni on silica came out about 1 J/m² too low. So the least change is supported only for a change of metal. A single contact angle, fitted to all pairs, does better, at 0.60. Pairs that reacted in the laboratory were left out, though some are allowed here, such as Ti on MgO. The angle was not scored, and the height and the barrier are unchecked. Three pairs that were found later, on Y₂O₃ and BaTiO₃, were missed by 0.4 to 0.6 J/m², and leave those figures nearly as they are. Only 16 of the listed crystals were compared, so the rest are unchecked, as are films of Sb, Bi and compounds.", "properties": {"work of adhesion": {"bar": "missed, with an error in a change of 0.73 J/m² where at most 0.45 was allowed, and 73% of signs right where 80% were needed", "least_change_taken_as_resolved": "0.8 J/m²"}}, "failed": {"a work of adhesion's change between two substrates": "an error in a change of 0.68 J/m², against a bar of 0.45 and 0.60 for predicting no change"}}, "warnings": ["This face's ending names its highest atoms, or an ionic crystal's highest cation, which needn't make up its whole outer plane.", "A barrier below about 1 eV may be no barrier at all, since r²SCAN's Fermi level stops near its own conduction edge, which lies up to 0.8 eV below HSE06's.", "There is no Hubbard U, and no spin unless the metal is a magnet, so electrons that pass to the oxide's cations are poorly described."], "caution": "Some of these results are doubtful; see the notes after them.", "work_of_adhesion_J_per_m2": 0.53, "work_to_part_J_per_m2": 0.56, "work_to_part_before_sides_relax_J_per_m2": 0.72, "work_to_part_by_PET_MAD_J_per_m2": 0.38, "given_back_as_sides_relax_J_per_m2": {"film": 0.13, "ceramic": 0.04}, "contact_angle_degrees": 0, "metal_surface_energy_J_per_m2": 0.26, "ceramic_surface_energy_mean_of_both_faces_J_per_m2": 1.47, "first_layer_above_highest_ceramic_atom_angstrom": 2.51, "first_layer_to_nearest_ceramic_atom": {"Na–Ca": {"least_angstrom": 3.52, "mean_angstrom": 3.69, "film_atoms": 9, "film_atoms_near_the_least": 8, "near_means_within_angstrom": 0.35}, "Na–O": {"least_angstrom": 2.28, "mean_angstrom": 2.61, "film_atoms": 9, "film_atoms_near_the_least": 8, "near_means_within_angstrom": 0.35}, "Na–Ti": {"least_angstrom": 4.14, "mean_angstrom": 4.48, "film_atoms": 9, "film_atoms_near_the_least": 8, "near_means_within_angstrom": 0.35}}, "in_the_top_angstrom_of_a_cell_of_the_bare_face": "2 O and 2 Ca", "area_angstrom2": 116.3, "film_principal_strains": [0.0379, -0.0061], "angle_as_laid_between_film_shortest_in_plane_bond_and_face_shortest_repeat_degrees": 18.7, "k_mesh": [3, 3, 1], "electron_barrier_with_HSE06_edges_eV": 0.38, "ceramic_HSE06_gap_on_its_mesh_eV": 3.94, "barrier_range_over_the_middle_atoms_eV": 0.36, "barrier_definition": "The bulk's HSE06 conduction edge, lined up on the electrostatic potential at the slab's middle atoms, less the slab's r²SCAN+rVV10 Fermi level. The range is the span of those atoms' line-ups. That span is between single sites of a thin, relaxed slab, and isn't the mean's error. In 173 test designs the innermost atoms alone moved the mean by at most about 0.25 eV.", "bulk_HSE06_and_r2SCAN_edges_seconds_on_16_CPUs": 83, "crystals": ["CaTiO₃ is indexed in Pnma, with a = 5.435 Å, b = 7.608 Å, c = 5.350 Å, as DFT relaxed it. It started from the Crystallography Open Database's entry 1567488, which PET-MAD relaxed first."], "structure_relaxed_by_PET_MAD": {"cell_angstrom": [[10.701, 0.0, 0.0], [0.0, 10.869, 0.0], [0.0, 0.0, 35.878]], "elements": ["Ca", "Ca", "Ca", "Ca", "Ca", "Ca", "Ca", "Ca", "O", "O", "O", "O", "O", "O", "O", "O", "O", "O", "O", "O", "O", "O", "O", "O", "Ti", "Ti", "Ti", "Ti", "Ti", "Ti", "Ti", "Ti", "O", "O", "O", "O", "O", "O", "O", "O", "Ca", "Ca", "Ca", "Ca", "Ca", "Ca", "Ca", "Ca", "O", "O", "O", "O", "O", "O", "O", "O", "O", "O", "O", "O", "O", "O", "O", "O", "Ti", "Ti", "Ti", "Ti", "Ti", "Ti", "Ti", "Ti", "O", "O", "O", "O", "O", "O", "O", "O", "Ca", "Ca", "Ca", "Ca", "Ca", "Ca", "Ca", "Ca", "O", "O", "O", "O", "O", "O", "O", "O", "O", "O", "O", "O", "O", "O", "O", "O", "Ti", "Ti", "Ti", "Ti", "Ti", "Ti", "Ti", "Ti", "O", "O", "O", "O", "O", "O", "O", "O", "Ca", "Ca", "Ca", "Ca", "Ca", "Ca", "Ca", "Ca", "O", "O", "O", "O", "O", "O", "O", "O", "O", "O", "O", "O", "O", "O", "O", "O", "Ti", "Ti", "Ti", "Ti", "Ti", "Ti", "Ti", "Ti", "O", "O", "O", "O", "O", "O", "O", "O", "Na", "Na", "Na", "Na", "Na", "Na", "Na", "Na", "Na", "Na", "Na", "Na", "Na", "Na", "Na", "Na", "Na", "Na", "Na", "Na", "Na", "Na", "Na", "Na", "Na", "Na", "Na", "Na", "Na", "Na", "Na", "Na", "Na", "Na", "Na", "Na"], "positions_angstrom": [[2.743, 10.618, 18.91], [2.745, 5.207, 18.902], [8.09, 10.619, 18.903], [8.09, 5.203, 18.904], [10.619, 7.923, 18.901], [10.634, 2.465, 18.949], [5.293, 7.902, 18.896], [5.277, 2.486, 18.882], [3.025, 8.265, 19.152], [3.015, 2.856, 19.146], [8.34, 8.266, 19.157], [8.358, 2.85, 19.15], [5.024, 5.549, 19.146], [5.012, 0.136, 19.146], [10.36, 5.58, 19.152], [10.365, 0.104, 19.163], [1.566, 6.577, 17.493], [1.568, 1.14, 17.513], [6.914, 6.577, 17.488], [6.918, 1.145, 17.497], [1.116, 9.294, 17.504], [1.097, 3.855, 17.512], [6.46, 9.299, 17.496], [6.461, 3.859, 17.485], [2.668, 8.111, 17.236], [2.66, 2.681, 17.234], [8.017, 8.112, 17.227], [8.024, 2.678, 17.239], [0.008, 10.834, 17.24], [0.002, 5.394, 17.241], [5.353, 10.832, 17.232], [5.355, 5.393, 17.223], [3.775, 9.766, 16.957], [3.768, 4.334, 16.954], [9.127, 9.764, 16.963], [9.121, 4.338, 16.956], [4.254, 7.046, 16.954], [4.247, 1.616, 16.949], [9.6, 7.052, 16.955], [9.61, 1.615, 16.976], [2.7, 5.644, 15.253], [2.704, 0.209, 15.257], [8.054, 5.645, 15.255], [8.054, 0.205, 15.257], [5.319, 8.363, 15.254], [5.332, 2.92, 15.253], [10.676, 8.361, 15.256], [10.666, 2.927, 15.262], [2.297, 8.053, 15.308], [2.283, 2.616, 15.31], [7.642, 8.056, 15.307], [7.658, 2.612, 15.307], [0.379, 10.77, 15.314], [0.379, 5.33, 15.31], [5.732, 10.771, 15.306], [5.731, 5.331, 15.303], [4.228, 6.998, 13.69], [4.226, 1.564, 13.692], [9.578, 7.0, 13.693], [9.582, 1.564, 13.69], [3.8, 9.717, 13.691], [3.797, 4.281, 13.69], [9.15, 9.717, 13.691], [9.149, 4.283, 13.689], [-0.004, 0.002, 13.382], [-0.006, 5.434, 13.385], [5.345, 0.001, 13.382], [5.345, 5.435, 13.381], [2.676, 8.151, 13.38], [2.676, 2.718, 13.381], [8.028, 8.152, 13.378], [8.029, 2.715, 13.381], [1.118, 9.285, 13.11], [1.118, 3.851, 13.107], [6.469, 9.285, 13.107], [6.468, 3.848, 13.109], [1.559, 6.568, 13.11], [1.559, 1.131, 13.109], [6.909, 6.568, 13.108], [6.909, 1.134, 13.109], [2.629, 10.641, 11.477], [2.629, 5.206, 11.477], [7.98, 10.641, 11.477], [7.98, 5.206, 11.477], [0.046, 7.923, 11.477], [0.046, 2.489, 11.477], [5.396, 7.923, 11.477], [5.396, 2.489, 11.477], [3.089, 8.255, 11.477], [3.089, 2.82, 11.477], [8.439, 8.255, 11.477], [8.439, 2.82, 11.477], [4.937, 5.537, 11.477], [4.937, 0.103, 11.477], [10.287, 5.537, 11.477], [10.287, 0.103, 11.477], [1.546, 6.61, 9.913], [1.546, 1.175, 9.913], [6.896, 6.61, 9.913], [6.896, 1.175, 9.913], [1.13, 9.327, 9.913], [1.13, 3.892, 9.913], [6.481, 9.327, 9.913], [6.481, 3.892, 9.913], [2.69, 8.082, 9.607], [2.69, 2.648, 9.607], [8.041, 8.082, 9.607], [8.041, 2.648, 9.607], [10.687, 10.8, 9.607], [10.687, 5.365, 9.607], [5.336, 10.8, 9.607], [5.336, 5.365, 9.607], [3.802, 9.744, 9.255], [3.802, 4.309, 9.255], [9.152, 9.744, 9.255], [9.152, 4.309, 9.255], [4.225, 7.027, 9.255], [4.225, 1.592, 9.255], [9.575, 7.027, 9.255], [9.575, 1.592, 9.255], [2.77, 5.608, 7.539], [2.77, 0.173, 7.539], [8.121, 5.608, 7.539], [8.121, 0.173, 7.539], [5.256, 8.325, 7.539], [5.256, 2.89, 7.539], [10.607, 8.325, 7.539], [10.607, 2.89, 7.539], [2.238, 8.073, 7.677], [2.238, 2.638, 7.677], [7.588, 8.073, 7.677], [7.588, 2.638, 7.677], [0.438, 10.79, 7.677], [0.438, 5.356, 7.677], [5.788, 10.79, 7.677], [5.788, 5.356, 7.677], [4.143, 6.86, 6.039], [4.143, 1.426, 6.039], [9.493, 6.86, 6.039], [9.493, 1.426, 6.039], [3.884, 9.578, 6.039], [3.884, 4.143, 6.039], [9.235, 9.578, 6.039], [9.235, 4.143, 6.039], [0.102, 0.08, 5.876], [0.102, 5.515, 5.876], [5.452, 0.08, 5.876], [5.452, 5.515, 5.876], [2.575, 8.232, 5.876], [2.575, 2.798, 5.876], [7.925, 8.232, 5.876], [7.925, 2.798, 5.876], [1.167, 9.316, 5.5], [1.167, 3.882, 5.5], [6.518, 9.316, 5.5], [6.518, 3.882, 5.5], [1.509, 6.599, 5.5], [1.509, 1.164, 5.5], [6.86, 6.599, 5.5], [6.86, 1.164, 5.5], [13.47, 2.668, 21.407], [10.711, 2.557, 23.555], [18.682, 2.581, 21.39], [13.551, 8.039, 21.453], [10.622, 5.464, 21.45], [16.015, 5.244, 21.409], [16.013, -0.01, 21.419], [10.652, 10.61, 21.442], [18.636, 8.049, 21.447], [16.011, 2.605, 24.293], [13.101, 0.618, 24.247], [8.46, 0.228, 24.347], [15.997, 6.378, 24.571], [12.818, 5.002, 24.34], [8.293, 4.502, 24.321], [15.998, 9.641, 24.56], [12.198, 8.349, 24.53], [8.924, 7.716, 24.637], [14.195, 3.83, 27.402], [10.628, 2.622, 27.402], [17.762, 1.414, 27.402], [14.195, 7.453, 27.402], [10.628, 6.245, 27.402], [17.762, 5.037, 27.402], [14.195, 0.207, 27.402], [10.628, 9.868, 27.402], [17.762, 8.66, 27.402], [15.979, 2.622, 30.378], [12.412, 1.414, 30.378], [8.845, 0.207, 30.378], [15.979, 6.245, 30.378], [12.412, 5.037, 30.378], [8.845, 3.83, 30.378], [15.979, 9.868, 30.378], [12.412, 8.66, 30.378], [8.845, 7.453, 30.378]]}, "structure_relaxed_by_DFT": {"cell_angstrom": [[10.701, 0.0, 0.0], [0.0, 10.869, 0.0], [0.0, 0.0, 35.878]], "elements": ["Ca", "Ca", "Ca", "Ca", "Ca", "Ca", "Ca", "Ca", "O", "O", "O", "O", "O", "O", "O", "O", "O", "O", "O", "O", "O", "O", "O", "O", "Ti", "Ti", "Ti", "Ti", "Ti", "Ti", "Ti", "Ti", "O", "O", "O", "O", "O", "O", "O", "O", "Ca", "Ca", "Ca", "Ca", "Ca", "Ca", "Ca", "Ca", "O", "O", "O", "O", "O", "O", "O", "O", "O", "O", "O", "O", "O", "O", "O", "O", "Ti", "Ti", "Ti", "Ti", "Ti", "Ti", "Ti", "Ti", "O", "O", "O", "O", "O", "O", "O", "O", "Ca", "Ca", "Ca", "Ca", "Ca", "Ca", "Ca", "Ca", "O", "O", "O", "O", "O", "O", "O", "O", "O", "O", "O", "O", "O", "O", "O", "O", "Ti", "Ti", "Ti", "Ti", "Ti", "Ti", "Ti", "Ti", "O", "O", "O", "O", "O", "O", "O", "O", "Ca", "Ca", "Ca", "Ca", "Ca", "Ca", "Ca", "Ca", "O", "O", "O", "O", "O", "O", "O", "O", "O", "O", "O", "O", "O", "O", "O", "O", "Ti", "Ti", "Ti", "Ti", "Ti", "Ti", "Ti", "Ti", "O", "O", "O", "O", "O", "O", "O", "O", "Na", "Na", "Na", "Na", "Na", "Na", "Na", "Na", "Na", "Na", "Na", "Na", "Na", "Na", "Na", "Na", "Na", "Na", "Na", "Na", "Na", "Na", "Na", "Na", "Na", "Na", "Na", "Na", "Na", "Na", "Na", "Na", "Na", "Na", "Na", "Na"], "positions_angstrom": [[2.746, 10.618, 18.902], [2.748, 5.201, 18.894], [8.092, 10.625, 18.887], [8.089, 5.194, 18.895], [10.615, 7.926, 18.892], [10.637, 2.46, 18.932], [5.298, 7.902, 18.88], [5.284, 2.482, 18.874], [3.031, 8.266, 19.135], [3.021, 2.851, 19.126], [8.335, 8.271, 19.139], [8.358, 2.837, 19.131], [5.026, 5.546, 19.13], [5.015, 0.131, 19.127], [10.354, 5.581, 19.138], [10.368, 0.093, 19.142], [1.577, 6.562, 17.482], [1.578, 1.125, 17.496], [6.926, 6.56, 17.473], [6.927, 1.128, 17.474], [1.107, 9.277, 17.484], [1.09, 3.843, 17.5], [6.448, 9.282, 17.471], [6.452, 3.843, 17.468], [2.67, 8.115, 17.234], [2.665, 2.686, 17.231], [8.017, 8.117, 17.223], [8.026, 2.683, 17.232], [0.012, 10.836, 17.234], [0.006, 5.4, 17.242], [5.355, 10.837, 17.227], [5.358, 5.397, 17.22], [3.772, 9.766, 16.939], [3.768, 4.333, 16.935], [9.125, 9.762, 16.943], [9.12, 4.335, 16.943], [4.257, 7.045, 16.936], [4.25, 1.616, 16.93], [9.603, 7.054, 16.939], [9.612, 1.612, 16.955], [2.707, 5.659, 15.251], [2.712, 0.226, 15.254], [8.064, 5.659, 15.253], [8.061, 0.222, 15.254], [5.313, 8.378, 15.251], [5.325, 2.937, 15.248], [10.669, 8.376, 15.253], [10.659, 2.943, 15.259], [2.284, 8.056, 15.299], [2.269, 2.623, 15.301], [7.627, 8.057, 15.296], [7.646, 2.619, 15.297], [0.395, 10.777, 15.302], [0.391, 5.339, 15.303], [5.744, 10.778, 15.294], [5.748, 5.337, 15.294], [4.233, 7.011, 13.69], [4.23, 1.578, 13.692], [9.583, 7.013, 13.692], [9.586, 1.577, 13.689], [3.792, 9.729, 13.691], [3.792, 4.293, 13.692], [9.143, 9.729, 13.692], [9.142, 4.296, 13.689], [0.003, 0.007, 13.393], [0.003, 5.439, 13.394], [5.354, 0.005, 13.391], [5.353, 5.44, 13.39], [2.675, 8.159, 13.393], [2.674, 2.724, 13.394], [8.026, 8.158, 13.391], [8.028, 2.723, 13.391], [1.113, 9.285, 13.094], [1.112, 3.852, 13.093], [6.463, 9.287, 13.091], [6.464, 3.849, 13.093], [1.561, 6.568, 13.094], [1.562, 1.133, 13.092], [6.912, 6.569, 13.091], [6.912, 1.135, 13.092], [2.629, 10.641, 11.477], [2.629, 5.206, 11.477], [7.98, 10.641, 11.477], [7.98, 5.206, 11.477], [0.046, 7.923, 11.477], [0.046, 2.489, 11.477], [5.396, 7.923, 11.477], [5.396, 2.489, 11.477], [3.089, 8.255, 11.477], [3.089, 2.82, 11.477], [8.439, 8.255, 11.477], [8.439, 2.82, 11.477], [4.937, 5.537, 11.477], [4.937, 0.103, 11.477], [10.287, 5.537, 11.477], [10.287, 0.103, 11.477], [1.546, 6.61, 9.913], [1.546, 1.175, 9.913], [6.896, 6.61, 9.913], [6.896, 1.175, 9.913], [1.13, 9.327, 9.913], [1.13, 3.892, 9.913], [6.481, 9.327, 9.913], [6.481, 3.892, 9.913], [2.69, 8.082, 9.607], [2.69, 2.648, 9.607], [8.041, 8.082, 9.607], [8.041, 2.648, 9.607], [10.687, 10.8, 9.607], [10.687, 5.365, 9.607], [5.336, 10.8, 9.607], [5.336, 5.365, 9.607], [3.802, 9.744, 9.255], [3.802, 4.309, 9.255], [9.152, 9.744, 9.255], [9.152, 4.309, 9.255], [4.225, 7.027, 9.255], [4.225, 1.592, 9.255], [9.575, 7.027, 9.255], [9.575, 1.592, 9.255], [2.77, 5.608, 7.539], [2.77, 0.173, 7.539], [8.121, 5.608, 7.539], [8.121, 0.173, 7.539], [5.256, 8.325, 7.539], [5.256, 2.89, 7.539], [10.607, 8.325, 7.539], [10.607, 2.89, 7.539], [2.238, 8.073, 7.677], [2.238, 2.638, 7.677], [7.588, 8.073, 7.677], [7.588, 2.638, 7.677], [0.438, 10.79, 7.677], [0.438, 5.356, 7.677], [5.788, 10.79, 7.677], [5.788, 5.356, 7.677], [4.143, 6.86, 6.039], [4.143, 1.426, 6.039], [9.493, 6.86, 6.039], [9.493, 1.426, 6.039], [3.884, 9.578, 6.039], [3.884, 4.143, 6.039], [9.235, 9.578, 6.039], [9.235, 4.143, 6.039], [0.102, 0.08, 5.876], [0.102, 5.515, 5.876], [5.452, 0.08, 5.876], [5.452, 5.515, 5.876], [2.575, 8.232, 5.876], [2.575, 2.798, 5.876], [7.925, 8.232, 5.876], [7.925, 2.798, 5.876], [1.167, 9.316, 5.5], [1.167, 3.882, 5.5], [6.518, 9.316, 5.5], [6.518, 3.882, 5.5], [1.509, 6.599, 5.5], [1.509, 1.164, 5.5], [6.86, 6.599, 5.5], [6.86, 1.164, 5.5], [13.486, 2.686, 21.384], [10.742, 2.59, 23.631], [18.712, 2.574, 21.373], [13.58, 8.04, 21.43], [10.603, 5.48, 21.444], [16.025, 5.267, 21.391], [15.998, -0.002, 21.398], [10.657, 10.647, 21.425], [18.636, 8.094, 21.419], [16.018, 2.603, 24.215], [13.115, 0.615, 24.163], [8.426, 0.25, 24.274], [16.037, 6.378, 24.535], [12.878, 5.015, 24.254], [8.277, 4.488, 24.263], [15.979, 9.62, 24.504], [12.189, 8.356, 24.472], [8.909, 7.707, 24.589], [14.194, 3.83, 27.363], [10.627, 2.623, 27.363], [17.761, 1.415, 27.363], [14.194, 7.453, 27.363], [10.627, 6.246, 27.363], [17.761, 5.038, 27.363], [14.194, 0.207, 27.363], [10.627, 9.869, 27.363], [17.761, 8.661, 27.363], [15.978, 2.623, 30.339], [12.41, 1.415, 30.339], [8.844, 0.207, 30.339], [15.978, 6.246, 30.339], [12.41, 5.038, 30.339], [8.844, 3.83, 30.339], [15.978, 9.869, 30.339], [12.41, 8.661, 30.339], [8.844, 7.453, 30.339]]}, "work_of_adhesion_is_capped": "The calculated work to part is larger than the metal's own work of cohesion, so the work of adhesion is the latter. The work to part is the interface's, and a margin of under about 0.1 J/m² doesn't settle which would break first.", "notes_on_the_results": {"warnings": ["The first layer's atoms have moved sideways against one another by 1.2 Å in rms, so that layer has turned or rearranged under the rest of the film, and the results are for that structure. In PET-MAD this placing takes 0.38 J/m² to part, against a median of 0.38 for all 16.", "Relaxed from where they part, the two sides would give 0.65 J/m². The work to part is less, since a side lies lower when it's relaxed as it was first made.", "In every placing that PET-MAD tried, some atom left its layer, so this interface is not abrupt."]}, "run_times": ["search of a film's placings with PET-MAD (196 atoms): 197 s on 16 vCPUs (AMD EPYC).", "r²SCAN+rVV10 relaxation of a slab, 5 runs (36 to 196 atoms): 27 to 660 s each on 16 vCPUs (AMD EPYC, Intel Xeon).", "r²SCAN+rVV10 levels of a slab (196 atoms): 236 s on 16 vCPUs (AMD EPYC)."]}